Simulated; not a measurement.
{"material": "amorphous B₀.₆Si₀.₄N₁.₁₃ on 3C-SiC", "family": "amorphous insulators on silicon, germanium and other cubic channels", "design": {"channel": "3C-SiC", "host": "B", "guest": "Si", "share": 0.4, "nitrogen": 1}, "what": "one cell of amorphous B₀.₆Si₀.₄N₁.₁₃", "formula": "B40N76Si27", "method": "Quenched from the melt with the learned potential PET-MAD, which also gave the vibrations, and relaxed with its cell in r²SCAN (our DFT code). The gap with vibrations is from one snapshot, so its difference from the gap at rest is noisy. A gap is at Γ. It passes over one filled level for every 20 anions, and up to as many empty ones that are spread over fewer than ten atoms. The optical permittivity is from r²SCAN in VASP.", "check_against_measurements": {"summary": "This method failed its check, against internal photoemission from one group on 12 channels and photoemission from seven groups on silicon. Between channels, a change in the insulator's conduction edge over the channel's valence edge was 0.68 eV off (root mean square), where 0.5 was allowed and predicting no change gives 0.70. A change of insulator was 0.69 eV off for electrons, against 0.64, and 0.87 for holes, against 0.92. Without silica, both were about twice as far off as predicting no change. Against internal photoemission, the conduction edges of insulators other than silica lay 0.5 eV too low on silicon, on average, and 0.5 eV too high on germanium. Barriers for holes were 0.7 eV too high on average, and Al₂O₃'s and HfO₂'s on silicon 0.9 to 2.3 eV too high. Nine of the alloy channels weren't compared, SiGe among them. The channel's gap, which the barrier for electrons subtracts, is unchecked, as are the density, the permittivity and the bonds.", "properties": {}}, "caveats": ["By our own rule, a cell is partly crystallised if its cations' strongest Bragg peak is over half a perfect crystal's. Glassy ones have 0.15 to 0.4 of it, and some lie between.", "The hybrid's gaps of these glasses can miss those of real films by about 2 eV either way. Silica's is 9.9 eV against a measured 8.9 (Afanas'ev and Stesmans, 2000)."], "quench_ps": 13.8, "partly_crystallised": false, "density_g_cm3": 2.277, "optical_permittivity_zz": 3.653, "gap_ev": {"r2scan": 2.822, "hse06": 3.663, "dielectric_dependent_pbe0": 4.633, "dielectric_dependent_pbe0_with_vibrations": 4.356}, "cations": {"B": {"anions_around": 2.95, "median_bond_angstrom": 1.453}, "Si": {"anions_around": 3.963, "median_bond_angstrom": 1.742}}, "largest_force_left_ev_angstrom": 0.054, "structure_from_learned_potential": {"lattice_angstrom": [[11.813, 0.0, 0.0], [0.0, 11.813, 0.0], [0.0, 0.0, 11.813]], "sites_fractional": [["N", 0.8989, 0.872, 0.1202], ["N", 0.6281, 0.5441, 0.7467], ["Si", 0.9282, 0.9281, 0.9823], ["B", 0.1868, 0.0906, 0.3581], ["N", 0.7885, 0.028, 0.3973], ["N", 0.4849, 0.3642, 0.7683], ["Si", 0.8495, 0.0022, 0.1558], ["B", 0.0631, 0.1967, 0.7129], ["N", 0.3948, 0.8946, 0.7319], ["B", 0.7895, 0.9796, 0.507], ["N", 0.6602, 0.6782, 0.5519], ["Si", 0.5636, 0.9264, 0.4897], ["N", 0.4097, 0.2172, 0.5792], ["B", 0.8249, 0.6176, 0.3129], ["N", 0.2393, 0.3827, 0.9107], ["B", 0.5716, 0.6856, 0.4697], ["B", 0.2217, 0.5028, 0.9181], ["Si", 0.6127, 0.7144, 0.0773], ["Si", 0.4321, 0.2718, 0.1289], ["N", 0.141, 0.1104, 0.7364], ["N", 0.1895, 0.8509, 0.2537], ["B", 0.6312, 0.9336, 0.1339], ["B", 0.931, 0.8984, 0.636], ["N", 0.1556, 0.1781, 0.2937], ["N", 0.6413, 0.3935, 0.9843], ["N", 0.5714, 0.9323, 0.839], ["B", 0.1931, 0.2029, 0.1696], ["N", 0.4477, 0.6767, 0.0867], ["B", 0.8048, 0.1576, 0.9828], ["N", 0.8239, 0.7126, 0.3939], ["B", 0.952, 0.286, 0.4226], ["N", 0.5848, 0.0125, 0.3742], ["N", 0.0833, 0.7185, 0.1187], ["Si", 0.5786, 0.3178, 0.2944], ["N", 0.0891, 0.171, 0.1076], ["B", 0.1119, 0.8086, 0.3399], ["N", 0.2025, 0.1407, 0.9419], ["B", 0.9964, 0.7937, 0.8088], ["N", 0.9221, 0.0842, 0.2503], ["B", 0.4945, 0.8563, 0.7895], ["B", 0.2706, 0.9213, 0.3056], ["B", 0.6932, 0.0195, 0.3273], ["Si", 0.1463, 0.66, 0.7484], ["B", 0.1184, 0.6796, 0.5113], ["B", 0.7831, 0.7617, 0.8714], ["N", 0.8833, 0.7908, 0.5987], ["N", 0.6802, 0.7241, 0.9492], ["N", 0.5895, 0.0145, 0.0455], ["B", 0.1986, 0.9029, 0.4981], ["N", 0.4639, 0.503, 0.9799], ["N", 0.2138, 0.9888, 0.4009], ["B", 0.2252, 0.1375, 0.8219], ["Si", 0.9159, 0.5157, 0.487], ["B", 0.4387, 0.8121, 0.3442], ["B", 0.3926, 0.6772, 0.7499], ["N", 0.7122, 0.3056, 0.3168], ["N", 0.8469, 0.0475, 0.0188], ["Si", 0.6219, 0.6707, 0.826], ["Si", 0.2903, 0.5304, 0.5962], ["N", 0.8606, 0.5777, 0.6082], ["N", 0.4023, 0.5793, 0.6812], ["B", 0.4323, 0.2482, 0.4612], ["N", 0.9541, 0.3091, 0.2971], ["Si", 0.1659, 0.7091, 0.997], ["Si", 0.142, 0.9681, 0.7214], ["Si", 0.6371, 0.1291, 0.1241], ["B", 0.1107, 0.0944, 0.0056], ["N", 0.7333, 0.2201, 0.0736], ["N", 0.0967, 0.7726, 0.8879], ["N", 0.3939, 0.9246, 0.298], ["N", 0.4488, 0.9921, 0.5556], ["N", 0.8897, 0.9964, 0.5728], ["Si", 0.5138, 0.4823, 0.6866], ["N", 0.1788, 0.6213, 0.6025], ["Si", 0.4898, 0.4639, 0.4872], ["N", 0.8372, 0.5053, 0.3598], ["B", 0.1682, 0.812, 0.1392], ["B", 0.4144, 0.1056, 0.5254], ["N", 0.4453, 0.2657, 0.9851], ["N", 0.8213, 0.3593, 0.7161], ["N", 0.2827, 0.7269, 0.7746], ["Si", 0.942, 0.3262, 0.6523], ["N", 0.5178, 0.7972, 0.4357], ["B", 0.3618, 0.9437, 0.6316], ["N", 0.2212, 0.9276, 0.8354], ["N", 0.8873, 0.8244, 0.8855], ["N", 0.0011, 0.7785, 0.3121], ["Si", 0.1774, 0.3973, 0.7732], ["N", 0.387, 0.7011, 0.3044], ["N", 0.5294, 0.5858, 0.4133], ["N", 0.0155, 0.6316, 0.4632], ["N", 0.6991, 0.9007, 0.5328], ["N", 0.8161, 0.2114, 0.8821], ["N", 0.4945, 0.7331, 0.7987], ["N", 0.9349, 0.1648, 0.448], ["N", 0.2742, 0.3955, 0.659], ["N", 0.5104, 0.3864, 0.1833], ["B", 0.5777, 0.9781, 0.9361], ["N", 0.7935, 0.426, 0.1329], ["Si", 0.5117, 0.3726, 0.9118], ["N", 0.1506, 0.7963, 0.4601], ["B", 0.2956, 0.8458, 0.7883], ["B", 0.9228, 0.6843, 0.6467], ["Si", 0.9509, 0.7472, 0.1744], ["N", 0.748, 0.7122, 0.7642], ["N", 0.3482, 0.5257, 0.46], ["N", 0.0034, 0.69, 0.7343], ["N", 0.2913, 0.2496, 0.1254], ["B", 0.4125, 0.6907, 0.1926], ["N", 0.3994, 0.1425, 0.4062], ["N", 0.0169, 0.8991, 0.7215], ["N", 0.6195, 0.8243, 0.1608], ["N", 0.1565, 0.5341, 0.819], ["N", 0.8493, 0.6374, 0.1914], ["Si", 0.8247, 0.3806, 0.2741], ["B", 0.7716, 0.5506, 0.1399], ["N", 0.4955, 0.3379, 0.4133], ["B", 0.1546, 0.8896, 0.9365], ["N", 0.9646, 0.1814, 0.6471], ["B", 0.9328, 0.1113, 0.5598], ["N", 0.5176, 0.1692, 0.2112], ["B", 0.4098, 0.6043, 0.3906], ["B", 0.8128, 0.2869, 0.8023], ["B", 0.9482, 0.7134, 0.3975], ["N", 0.3205, 0.2077, 0.8033], ["N", 0.9543, 0.3745, 0.5102], ["N", 0.7066, 0.0195, 0.204], ["Si", 0.0152, 0.1916, 0.2303], ["B", 0.3847, 0.5901, 0.0131], ["Si", 0.4664, 0.059, 0.3115], ["N", 0.2281, 0.8372, 0.0368], ["Si", 0.2975, 0.2542, 0.9546], ["Si", 0.5684, 0.4767, 0.0803], ["Si", 0.7297, 0.608, 0.6633], ["N", 0.6535, 0.5829, 0.1268], ["B", 0.8834, 0.0934, 0.3629], ["Si", 0.3731, 0.2901, 0.7012], ["N", 0.2635, 0.5938, 0.9922], ["Si", 0.7658, 0.7712, 0.5148], ["B", 0.7268, 0.346, 0.0582], ["N", 0.0653, 0.9805, 0.9752], ["N", 0.2364, 0.9389, 0.6071], ["N", 0.0654, 0.3181, 0.7385]]}, "structure_after_r2scan": {"lattice_angstrom": [[11.808, 0.065, -0.002], [0.065, 11.674, -0.009], [-0.002, -0.009, 11.931]], "sites_fractional": [["N", 0.8984, 0.8724, 0.1208], ["N", 0.6298, 0.5489, 0.7455], ["Si", 0.9257, 0.9306, 0.9854], ["B", 0.1881, 0.0921, 0.361], ["N", 0.7826, 0.0382, 0.3976], ["N", 0.4908, 0.3613, 0.7707], ["Si", 0.8463, 0.0038, 0.1577], ["B", 0.0682, 0.193, 0.7137], ["N", 0.3753, 0.9059, 0.7468], ["B", 0.7844, 0.985, 0.5038], ["N", 0.6644, 0.6766, 0.5502], ["Si", 0.5597, 0.9232, 0.4904], ["N", 0.4139, 0.2124, 0.5822], ["B", 0.8259, 0.6186, 0.3121], ["N", 0.2418, 0.3834, 0.9124], ["B", 0.5754, 0.6817, 0.4681], ["B", 0.2241, 0.505, 0.9147], ["Si", 0.6132, 0.7173, 0.0762], ["Si", 0.4333, 0.2755, 0.1315], ["N", 0.147, 0.106, 0.7452], ["N", 0.1896, 0.8474, 0.2508], ["B", 0.6298, 0.9351, 0.1353], ["B", 0.9219, 0.9022, 0.6327], ["N", 0.157, 0.1778, 0.2926], ["N", 0.6444, 0.3954, 0.9849], ["N", 0.5593, 0.9359, 0.8445], ["B", 0.1938, 0.2113, 0.1717], ["N", 0.4471, 0.6787, 0.0863], ["B", 0.8015, 0.1594, 0.9833], ["N", 0.8275, 0.7176, 0.3906], ["B", 0.955, 0.287, 0.4231], ["N", 0.5808, 0.011, 0.376], ["N", 0.0834, 0.7254, 0.103], ["Si", 0.5794, 0.3149, 0.2947], ["N", 0.0888, 0.1842, 0.1089], ["B", 0.1152, 0.8004, 0.3354], ["N", 0.2092, 0.1386, 0.9479], ["B", 0.9939, 0.8055, 0.8034], ["N", 0.9208, 0.0856, 0.2504], ["B", 0.4809, 0.8623, 0.7963], ["B", 0.269, 0.9192, 0.3042], ["B", 0.6888, 0.0225, 0.3289], ["Si", 0.1471, 0.6448, 0.7305], ["B", 0.1197, 0.6722, 0.5044], ["B", 0.783, 0.764, 0.8713], ["N", 0.8831, 0.7913, 0.5971], ["N", 0.6783, 0.7283, 0.9469], ["N", 0.587, 0.0163, 0.0488], ["B", 0.196, 0.8979, 0.494], ["N", 0.4661, 0.5039, 0.98], ["N", 0.2116, 0.9859, 0.4], ["B", 0.2289, 0.1393, 0.8285], ["Si", 0.9152, 0.5158, 0.4889], ["B", 0.4389, 0.8074, 0.344], ["B", 0.3921, 0.6739, 0.7441], ["N", 0.7141, 0.3011, 0.314], ["N", 0.8417, 0.0476, 0.0209], ["Si", 0.6201, 0.6781, 0.8229], ["Si", 0.2961, 0.5198, 0.5921], ["N", 0.8655, 0.5785, 0.6123], ["N", 0.405, 0.5747, 0.6782], ["B", 0.4354, 0.2439, 0.4646], ["N", 0.9562, 0.3122, 0.2993], ["Si", 0.176, 0.7189, 0.9897], ["Si", 0.1296, 0.9678, 0.7149], ["Si", 0.6353, 0.1312, 0.1263], ["B", 0.1107, 0.1076, 0.0115], ["N", 0.731, 0.2204, 0.0732], ["N", 0.1046, 0.8053, 0.8803], ["N", 0.3913, 0.9212, 0.2992], ["N", 0.4412, 0.9844, 0.5602], ["N", 0.8848, 0.9987, 0.5674], ["Si", 0.5194, 0.4792, 0.6882], ["N", 0.1795, 0.6081, 0.5932], ["Si", 0.4984, 0.4588, 0.4891], ["N", 0.8351, 0.5067, 0.3621], ["B", 0.1676, 0.815, 0.1383], ["B", 0.4113, 0.1009, 0.5278], ["N", 0.4493, 0.2653, 0.989], ["N", 0.8239, 0.3554, 0.7139], ["N", 0.2774, 0.7186, 0.7651], ["Si", 0.9459, 0.3232, 0.6519], ["N", 0.5176, 0.7928, 0.4352], ["B", 0.3519, 0.9429, 0.637], ["N", 0.187, 0.8907, 0.8352], ["N", 0.8916, 0.8224, 0.8886], ["N", 0.0075, 0.766, 0.3048], ["Si", 0.1813, 0.3917, 0.7754], ["N", 0.3908, 0.6937, 0.3044], ["N", 0.5364, 0.5798, 0.4129], ["N", 0.0151, 0.629, 0.4616], ["N", 0.6975, 0.9021, 0.5302], ["N", 0.8196, 0.2108, 0.8828], ["N", 0.4883, 0.7369, 0.7947], ["N", 0.9367, 0.1655, 0.4462], ["N", 0.2783, 0.3892, 0.6617], ["N", 0.5122, 0.3894, 0.1854], ["B", 0.5688, 0.9828, 0.9402], ["N", 0.7941, 0.425, 0.1349], ["Si", 0.5161, 0.3718, 0.9139], ["N", 0.1546, 0.7886, 0.4543], ["B", 0.2846, 0.8347, 0.785], ["B", 0.9275, 0.6869, 0.6456], ["Si", 0.9515, 0.7446, 0.1706], ["N", 0.7467, 0.7201, 0.7636], ["N", 0.3555, 0.517, 0.4594], ["N", 0.0113, 0.6973, 0.7327], ["N", 0.2927, 0.2545, 0.1266], ["B", 0.4144, 0.6876, 0.1928], ["N", 0.3947, 0.1396, 0.4102], ["N", 0.0021, 0.9096, 0.7217], ["N", 0.6178, 0.825, 0.163], ["N", 0.1556, 0.5312, 0.8167], ["N", 0.8523, 0.6351, 0.191], ["Si", 0.8244, 0.3809, 0.2755], ["B", 0.7733, 0.5501, 0.1393], ["N", 0.5015, 0.3311, 0.4165], ["B", 0.1512, 0.9102, 0.9585], ["N", 0.9739, 0.1766, 0.6436], ["B", 0.9339, 0.1111, 0.5557], ["N", 0.5163, 0.1716, 0.2157], ["B", 0.4161, 0.5966, 0.3892], ["B", 0.8158, 0.286, 0.8023], ["B", 0.951, 0.7112, 0.3936], ["N", 0.3242, 0.2071, 0.8083], ["N", 0.9573, 0.3744, 0.5116], ["N", 0.7036, 0.0205, 0.2068], ["Si", 0.0151, 0.193, 0.2323], ["B", 0.3878, 0.5925, 0.0112], ["Si", 0.4626, 0.0573, 0.3132], ["N", 0.231, 0.8491, 0.0386], ["Si", 0.3027, 0.2547, 0.9586], ["Si", 0.5706, 0.4781, 0.081], ["Si", 0.733, 0.6122, 0.6645], ["N", 0.656, 0.5853, 0.1254], ["B", 0.8801, 0.0979, 0.3621], ["Si", 0.3794, 0.2856, 0.7048], ["N", 0.2674, 0.5997, 0.984], ["Si", 0.7673, 0.7718, 0.5113], ["B", 0.7282, 0.3463, 0.0593], ["N", 0.0617, 0.9938, 0.9844], ["N", 0.2273, 0.9328, 0.6067], ["N", 0.0683, 0.3151, 0.7398]]}, "run_times": ["r²SCAN and HSE06 on the channel's crystal in our DFT code (8 atoms): 9 s on 16 vCPUs (AMD EPYC).", "melt, quench and vibrations of the glass with PET-MAD, 6 runs (143 atoms): 1,501 to 4,120 s each on 4 vCPUs (AMD EPYC, Intel Xeon).", "r²SCAN relaxation of the glass in our DFT code, 4 runs (143 atoms): 183 to 341 s each on 16 vCPUs (Intel Xeon).", "levels of the glass in our DFT code, once with HSE06 and twice with dielectric-dependent PBE0, 4 runs (143 atoms): 163 to 369 s each on 16 vCPUs (AMD EPYC, Intel Xeon).", "r²SCAN relaxation of the glass in our DFT code, with no result, 2 runs: 175 to 1,071 s each on 16 vCPUs (AMD EPYC, Intel Xeon).", "melt and quench of the insulator on the channel with PET-MAD, 10 runs (267 atoms): 775 to 1,856 s each on 16 vCPUs (AMD EPYC, Intel Xeon).", "r²SCAN relaxation of the stack in our DFT code, 10 runs (267 atoms): 91 to 273 s each on 16 vCPUs (AMD EPYC, Intel Xeon)."]}